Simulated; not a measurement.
{"formula": "ZrWO4", "space_group": "I4_1/amd", "property": "dielectric response", "method": {"name": "r²SCAN+U (U = 3 eV on W) finite displacements for the vibrations and the Born charges, by forces and Berry phases, and HSE06 perturbation theory for the electronic permittivity, at 0 K, in its magnetic order", "program": "dft", "known_error": "In our tests of this method on magnetic insulators in which HSE06 gave a value, most of them with a U, the electronic permittivity was typically 5% from the measured one (12 crystals, whose mean errors reached 10%), and the static one typically 7% (15, many measured at room temperature, whose mean errors reached 21%), but no tested crystal had a moment on a 4d or 5d metal."}, "notes": ["The indices and the reflectance, at normal incidence, hold well below the gap and above the vibrations, and the polarisability is by Clausius and Mossotti's relation. A single permittivity is a mean over directions, and the single index and the reflectance follow from the mean electronic permittivity. The principal indices are listed lowest first, and the birefringence is their spread.", "Tensors have x along a and y in the plane of a and b, and a Born tensor is that of the atom at its site's listed position, with a row for each direction of the field.", "The listed frequencies are harmonic, at Γ and transverse, with each degenerate set given once. Stability away from Γ wasn't calculated.", "The values leave out spin–orbit coupling.", "The remaining notes are on the crystal's structure and ground state.", "The gap in r²SCAN+U may be too narrow, but a U on Mo or W can also open a gap in a crystal that is really a metal.", "The magnetic orders were compared without spin–orbit coupling, which is strong on W, and can change which is lowest.", "r²SCAN+U can choose the wrong magnetic order, or give one to a crystal that really has none."], "caution": "Some of these results are doubtful; see the notes after them.", "values": {"static_permittivity": 22.8, "electronic_permittivity": 5.42, "ionic_permittivity": 17.4, "refractive_index": 2.33, "principal_refractive_indices": [2.322, 2.322, 2.339], "birefringence": 0.017, "reflectance_below_the_gap": 0.159, "electronic_polarisability_Å3_per_formula_unit": 9.03, "static_permittivity_tensor": [[22.4, 0, 0], [0, 22.4, 0], [0, 0, 23.7]], "electronic_permittivity_tensor": [[5.39, 0, 0], [0, 5.39, 0], [0, 0, 5.47]], "born_charges_e": [{"site": "Zr", "mean": 5.67, "tensor": [[5.74, 0, 0], [0, 5.74, 0], [0, 0, 5.53]]}, {"site": "W", "mean": 4.84, "tensor": [[4.77, 0, 0], [0, 4.77, 0], [0, 0, 4.99]]}, {"site": "O", "mean": -2.63, "tensor": [[-2.64, 0, 0], [0, -2.62, -0.11], [0, -0.11, -2.63]]}], "infrared_active_frequencies_cm-1": [146, 235, 326, 327, 355, 479, 590], "permittivity_that_each_adds": [0.95, 1.3, 9.95, 5.12, 0.08, 0.0, 0.0], "other_optical_frequencies_cm-1": [88, 145, 147, 184, 186, 238, 313, 328, 350, 469, 565, 580, 595, 606, 668, 684, 688], "highest_polar_longitudinal_frequency_cm-1": 650}, "structure": {"origin_choice": 2, "cell": {"a": 5.026, "c": 10.055}, "sites": [["Zr", "4a", 0, 0.75, 0.125], ["W", "4b", 0, 0.25, 0.375], ["O", "16f", 0.2561, 0, 0]], "relaxed_in": "r²SCAN+U (U = 3 eV on W)", "starting_structure": "a calculated one from the Alexandria database"}, "ground_state": {"method": "r²SCAN+U", "program": "dft", "energy_above_hull_meV_per_atom": 42, "magnetic_order": "ferromagnetic"}, "notes_on_the_results": {"notes": ["Perturbation theory here doesn't take r²SCAN with spin, so the electronic permittivity is HSE06's, on the same structure. The field's k-mesh was a little too coarse. So HSE06's response is corrected by half of the change that PBEsol+U shows from that mesh to a converged one, since HSE06's electronic permittivity changed by about that share in our tests. Uncorrected, the mean electronic permittivity is 5.31.", "Of the 17.4 that the ions add to the mean permittivity, 9.95 comes from the vibration at 326 cm⁻¹ (kinetic energy 81% O and 15% W) and 5.12 from that at 327 cm⁻¹ (81% O and 13% W). The lowest vibration that adds 0.1 or more is at 146 cm⁻¹ (67% Zr and 33% W), and adds 0.95. The polar vibrations' mean frequency, weighted by what each adds and taken over inverse squares, is 288 cm⁻¹.", "The lowest optical vibration's kinetic energy is 100% O, and the highest one's 100% O.", "The structure's symmetry forbids piezoelectricity.", "For comparison, the crystal was relaxed again and calculated wholly in PBEsol, with a U of 6.2 eV on W. Its volume there is 0.6% smaller. Its gap on the k-mesh is then 2.96 eV. That gives a mean electronic permittivity of 5.85 and a static one of 22.3, with the lowest vibration at 147 cm⁻¹. That relaxation, and any run in PBEsol with phonons or Berry phases, count in this record's times, but not in its values.", "The remaining notes are on the crystal's structure and ground state.", "A U works against bonds between atoms of Mo or W, and favours moments in their place. In this crystal, atoms of Mo or W have moments, and their polyhedra share edges or faces. Not all such neighbours really bond. But if these do, their moments, their couplings and the gap may be false, and a form with shorter bonds may be more stable. An oxide may also seem much more stable than it is: of 36 with such moments, the U lowered the energy above the hull in 28, and by over 100 meV per atom in 11."]}, "run_times": {"this_property": ["r²SCAN+U finite-difference Γ-point phonons with their ground state (12 atoms, 75 k-points, spin-polarised): 79 s on 16 vCPUs (AMD EPYC).", "r²SCAN+U single point with Berry-phase polarisation, 5 runs (12 atoms, 5×5×5 k-mesh, spin-polarised): 30 to 72 s each on 4 vCPUs, summing to 3.7 min.", "r²SCAN+U single point with Berry-phase polarisation, 3 runs (12 atoms, 5×5×5 k-mesh, spin-polarised): 18 to 34 s each on 16 vCPUs, summing to 72 s.", "HSE06 single point (12 atoms, 16 k-points, spin-polarised): 17 s on 16 vCPUs (AMD EPYC).", "HSE06 DFPT permittivity and Born charges with their ground state (12 atoms, 16 k-points, spin-polarised): 2.9 min on 16 vCPUs (AMD EPYC).", "PBEsol+U single point, 8 runs (12 atoms, spin-polarised): from 3 s (36 k-points, light settings) to 9 s (288 k-points) on 4 vCPUs, summing to 52 s.", "PBEsol+U search for the lowest filling of the orbitals, 3 runs (12 atoms, 16 k-points, spin-polarised, light settings): 3 to 10 s each on 4 vCPUs (Intel Xeon), summing to 17 s.", "PBEsol+U single point with band energies, 7 runs (12 atoms, 288 k-points, spin-polarised): from 11 s (bands at 46 k-points) to 17 s (bands at 47 k-points) on 4 vCPUs, summing to 94 s.", "PBEsol+U DFPT permittivity and Born charges with their ground state (12 atoms, 16 k-points, spin-polarised): 51 s on 4 vCPUs (Intel Xeon Platinum 8175M).", "PBEsol+U DFPT permittivity and Born charges with their ground state (12 atoms, 75 k-points, 144-point k-mesh for the field's response in a reduced basis, 768-point k-mesh for the sum of the electric susceptibility, spin-polarised): 99 s on 16 vCPUs (AMD EPYC).", "PBEsol+U relaxation (12 atoms, 75 k-points, spin-polarised, 5 steps): 6 s on 4 vCPUs (Intel Xeon 6975P-C).", "PBEsol+U DFPT Γ-point phonons, permittivity and Born charges with their ground state (12 atoms, 75 k-points, 144-point k-mesh for the field's response in a reduced basis, 768-point k-mesh for the sum of the electric susceptibility, spin-polarised): 7.1 min on 4 vCPUs (AMD EPYC).", "Together these used 2.9 vCPU-hours."]}}